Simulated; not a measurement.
{"series": "Cr adatoms on metals' hcp (10-10) faces", "what_changes": "the substrate's metal", "about": "These values are gathered from the members' own records, and the series may have further members that aren't given here. A pair of members is compared in the methods that have both. The methods disagree on it if two put it in opposite orders, each by more than any stated margin, and it's otherwise too close to tell if one is within that margin. Signs are counted likewise. A percentage is null where the mean size is within the margin. Agreement between methods doesn't show that they're right.", "quantities": [{"quantity": "barrier for hopping, in the easiest direction, in eV", "methods_and_checks": ["Plane-wave PAW in the DFT code. Sites and paths were searched on a learned potential that was corrected to each member's first method, and were converged in every semilocal one, while any hybrid's values are single points. A barrier for hopping is the highest saddle on the lowest route that was found from the adatom's lowest site to a copy of it, less that site's energy. On flat faces, mostly of metals, r²SCAN+rVV10's barriers have a median error of 26% against 87 measurements, which misses our mark of 20%."], "members": [{"member": "Co(10-10)", "RPBE": 0.091, "r²SCAN+rVV10": 0.045}, {"member": "Ru(10-10)", "note": "Its own record lists a doubt.", "PBEsol": 0.201, "r²SCAN+rVV10": 0.154, "RPBE": 0.15}], "agreement": {"margin": 0.02, "r²SCAN+rVV10 against RPBE": {"on_each_member's_sign": {"agree": 2, "disagree": 0}, "on_each_pair's_order": {"agree": 1, "disagree": 0}, "mean_difference": -0.021, "mean_absolute_difference_as_percent_of_the_mean_size": 20.7, "mean_absolute_difference_in_changes_between_members_as_percent_of_their_mean_size": 84.7}}}, {"quantity": "barrier for hopping, in any other direction, in eV", "methods_and_checks": ["Plane-wave PAW in the DFT code. Sites and paths were searched on a learned potential that was corrected to each member's first method, and were converged in every semilocal one, while any hybrid's values are single points. A barrier for hopping is the highest saddle on the lowest route that was found from the adatom's lowest site to a copy of it, less that site's energy. On flat faces, mostly of metals, r²SCAN+rVV10's barriers have a median error of 26% against 87 measurements, which misses our mark of 20%."], "members": [{"member": "Co(10-10)", "RPBE": 0.793, "r²SCAN+rVV10": 0.751}, {"member": "Ru(10-10)", "note": "Its own record lists a doubt.", "PBEsol": 0.976, "r²SCAN+rVV10": 1.022, "RPBE": 0.869}], "agreement": {"margin": 0.02, "r²SCAN+rVV10 against RPBE": {"on_each_member's_sign": {"agree": 2, "disagree": 0}, "on_each_pair's_order": {"agree": 1, "disagree": 0}, "mean_difference": 0.0555, "mean_absolute_difference_as_percent_of_the_mean_size": 11.7, "mean_absolute_difference_in_changes_between_members_as_percent_of_their_mean_size": 256.6}}}, {"quantity": "adsorption energy, in eV", "methods_and_checks": ["Plane-wave PAW in the DFT code. Sites and paths were searched on a learned potential that was corrected to each member's first method, and were converged in every semilocal one, while any hybrid's values are single points. An adsorption energy is from the clean slab and the free atom, and is negative where the atom binds. Against 26 measured adsorption energies of metal atoms, nearly all on metals, r²SCAN+rVV10's median error is 26% (0.53 eV; always guessing the measured median gives 15%), and it binds too strongly in 21. That misses our mark of 10%."], "members": [{"member": "Co(10-10)", "RPBE": -2.79, "r²SCAN+rVV10": -3.054}, {"member": "Ru(10-10)", "note": "Its own record lists a doubt.", "PBEsol": -4.115, "r²SCAN+rVV10": -3.643, "RPBE": -3.194}], "agreement": {"margin": 0.02, "all methods": {"on_each_member's_sign": {"agree": 2, "disagree": 0}, "on_each_pair's_order": {"agree": 1, "disagree": 0}}, "r²SCAN+rVV10 against RPBE": {"on_each_member's_sign": {"agree": 2, "disagree": 0}, "on_each_pair's_order": {"agree": 1, "disagree": 0}, "mean_difference": -0.356, "mean_absolute_difference_as_percent_of_the_mean_size": 11.9, "mean_absolute_difference_in_changes_between_members_as_percent_of_their_mean_size": 45.8}}}]}